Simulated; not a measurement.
{"formula": "Lu4Zr3O12", "space_group": "P1", "property": "point defect", "of": {"defect": "O vacancy", "site": ["O", "1a", 0.5707, 0.1211, 0.4586]}, "method": {"name": "HSE06 supercell at one k-point, with the atoms held where r²SCAN left them after a search in PBEsol, and corrected for its size", "program": "VASP 6.6.1, with our DFT code for the band gap and the permittivities, and pydefect 0.10.1 for the correction", "known_error": "Seven anion vacancies' levels were 0.5 eV from measured ones on average."}, "notes": ["The remaining notes are on the crystal's structure and ground state.", "The gap in r²SCAN is typically 20 to 30% too narrow, by our tests."], "caution": "Some of these results are doubtful; see the notes after them.", "structure": {"cell": {"a": 6.299, "b": 6.316, "c": 6.323, "alpha": 99.11, "beta": 99.59, "gamma": 99.35}, "sites": [["Lu", "1a", 0, 0, 0], ["Lu", "1a", 0.0888, 0.5499, 0.2497], ["Lu", "1a", 0.5334, 0.2961, 0.1751], ["Lu", "1a", 0.7014, 0.8251, 0.469], ["Zr", "1a", 0.2505, 0.0791, 0.5487], ["Zr", "1a", 0.3924, 0.6916, 0.8607], ["Zr", "1a", 0.7807, 0.3843, 0.7216], ["O", "1a", 0.0733, 0.5954, 0.9026], ["O", "1a", 0.2138, 0.256, 0.2942], ["O", "1a", 0.3155, 0.7618, 0.544], ["O", "1a", 0.3358, 0.0069, 0.9359], ["O", "1a", 0.4482, 0.3698, 0.7642], ["O", "1a", 0.4697, 0.6304, 0.1752], ["O", "1a", 0.5707, 0.1211, 0.4586], ["O", "1a", 0.7136, 0.7542, 0.8036], ["O", "1a", 0.817, 0.5025, 0.442], ["O", "1a", 0.8163, 0.2733, 0.0268], ["O", "1a", 0.9744, 0.125, 0.6782], ["O", "1a", 0.9806, 0.8699, 0.2945]], "relaxed_in": "r²SCAN", "starting_structure": "a guess, made by putting other elements into another crystal's structure, and relaxing or resizing it with learned potentials"}, "values": {"host_band_gap_eV": 5.95, "stable_charges": [2, 1, 0, -1, -2], "further_charges_may_be_stable": true, "transition_levels": [{"charges": "+2/+1", "above_valence_band_eV": 3.84, "below_conduction_band_eV": 2.11}, {"charges": "+1/0", "above_valence_band_eV": 4.21, "below_conduction_band_eV": 1.74}, {"charges": "0/-1", "above_valence_band_eV": 5.14, "below_conduction_band_eV": 0.81}, {"charges": "-1/-2", "above_valence_band_eV": 5.32, "below_conduction_band_eV": 0.63}]}, "ground_state": {"method": "r²SCAN", "program": "our DFT code", "energy_above_hull_meV_per_atom": 0, "magnetic_order": "none"}, "notes_on_the_results": {"notes": ["Charges from +2 to −4 were calculated, in a supercell of 76 atoms whose images lie 9.6 Å apart. There, at one mean-value k-point, away from Γ, VASP relaxed 19 defect structures with PBEsol, and then, with r²SCAN, the best at each charge that the defect held. A relaxation stops, often at its first step in the second functional, once it is predicted to gain under 4 meV more in the first or 8 meV in the second, and that gain is counted. One that runs out of steps may have up to 50 meV left. The size correction (after Kumagai and Oba) uses a static permittivity of 19 to 23 by axis. Of three sites it is on the one that is lowest at a charge of +2, by 0.23 and 0.59 eV in PBEsol. Its other charges were started only there, and on another site its levels may differ. Of the twelve sites that O has, only three were calculated.", "VASP then ran HSE06 on seven of the defect's structures and on the perfect cell, with the atoms held. Those are the states that were stable in r²SCAN or might become so, and the hybrid hasn't tested any other charge. The valence-band top is the perfect cell's highest level, moved by r²SCAN's step from its k-point to the true top, and the gap of 6.0 eV is HSE06's by our DFT code.", "The study in r²SCAN has these doubts. A charge more negative than −2 would be unusual for this defect, and isn't counted. Whether a charge more negative than −2 is stable isn't known, since that turns on an energy that this method can't give. The hybrid ran only on its structures, so a level beside a charge of −3 isn't settled here either.", "As the Fermi level rises through the gap, the defect's charge seems to go from +2 to +1, then 0, then −1, then −2, then −3, then −4. (+2/+1) lies 3.84 eV above the valence-band top and 2.11 eV below the conduction-band bottom. (+1/0) lies 4.21 eV above the valence-band top and 1.74 eV below the conduction-band bottom. (0/−1) lies 5.14 eV above the valence-band top and 0.81 eV below the conduction-band bottom. (−1/−2) lies 5.32 eV above the valence-band top and 0.63 eV below the conduction-band bottom. (−2/−3) isn't settled, and came out 5.59 eV above the valence-band top and 0.36 eV below the conduction-band bottom. (−3/−4) isn't settled, and came out 5.76 eV above the valence-band top and 0.20 eV below the conduction-band bottom.", "Counting from the valence-band top, the study from r²SCAN's energies, in the same gap, has (+2/+1) at 3.77 eV; (+1/0) at 4.20 eV; (0/−1) at 5.00 eV; (−1/−2) at 5.24 eV; (−2/−3) at 5.49 eV; (−3/−4) at 5.67 eV. Not all of that study's levels are settled.", "At a charge of +2, its 2 nearest Lu (at first 2.17 to 2.25 Å away) move by 0.1 to 0.4 Å outwards, its 2 nearest Zr (at first 2.17 to 2.23 Å away) move about 0.2 Å outwards, and its 2 nearest O (at first 2.59 to 2.64 Å away) move about 0.2 Å inwards. At a charge of +1, with one unpaired electron and 67% of the atoms' spin on two Lu and two Zr, its 2 nearest Lu (at first 2.17 to 2.25 Å away) move by up to 0.2 Å outwards, its 2 nearest Zr (at first 2.17 to 2.23 Å away) move about 0.1 Å outwards, and its 2 nearest O (at first 2.59 to 2.64 Å away) move about 0.1 Å inwards. At a charge of 0, its 2 nearest Lu (at first 2.17 to 2.25 Å away) move by under 0.05 Å on average, its 2 nearest Zr (at first 2.17 to 2.23 Å away) move by under 0.05 Å on average, and its 2 nearest O (at first 2.59 to 2.64 Å away) move about 0.05 Å inwards. At a charge of −1, with one unpaired electron and 70% of the atoms' spin on three Zr and one Lu, its 2 nearest Lu (at first 2.17 to 2.25 Å away) move about 0.05 Å inwards, its 2 nearest Zr (at first 2.17 to 2.23 Å away) move about 0.05 Å inwards, and its 2 nearest O (at first 2.59 to 2.64 Å away) move about 0.05 Å inwards. At a charge of −2, its 2 nearest Lu (at first 2.17 to 2.25 Å away) move about 0.05 Å inwards, its 2 nearest Zr (at first 2.17 to 2.23 Å away) move about 0.05 Å inwards, and its 2 nearest O (at first 2.59 to 2.64 Å away) move by under 0.05 Å on average.", "That near the conduction-band bottom, and at so high a charge, (−3/−4) may not lie in the gap at all, given the error of the correction for the cell's size. At a charge of −3 or −4 the defect has more electrons than its kind usually holds. The extra electrons may be trapped on the host's atoms beside it, and no run shows whether they would be lower if trapped far away.", "In r²SCAN another spin lay about as low at a charge of −4. The hybrid wasn't run with that spin, so such a charge may be more stable than it seems here.", "The charge −1 is stable by only 0.09 eV, which is within this method's error, so it may not be stable at all. In the study in r²SCAN, the last electron at a charge of −2 is bound hardly more deeply, if at all, than one that traps itself in the perfect crystal, which gains 0.72 eV with its self-interaction avoided. So it may belong or pass to the host, and that charge may not be stable. HSE06 often makes so wide a gap too narrow, by a few tenths of an eV or, in the widest, by over 2 eV, so levels may lie further from one edge or both than is given, and one just inside the true gap may be missed.", "Another form of this crystal is 2 meV per atom lower, so this one may be unstable to a distortion that this supercell can't hold."]}, "run_times": {"this_property": ["Our DFT code, r²SCAN single point (19 atoms, 48 k-points): 23 s on 4 vCPUs (AMD EPYC).", "Our DFT code, HSE06 single point with band energies (19 atoms, 3×3×3 k-mesh, bands at 9 k-points): 3.9 min on 16 vCPUs (AMD EPYC).", "Our DFT code, r²SCAN single point with band energies (19 atoms, 100 k-points, bands at 4 k-points): 18 s on 16 vCPUs (AMD EPYC).", "Our DFT code, r²SCAN DFPT Γ-point phonons, permittivity and Born charges with their ground state (19 atoms, 48 k-points, further k-points of its own for the field's response): 88 s on 16 vCPUs (AMD EPYC).", "pydefect, finite-size charge corrections, 31 runs: 2 to 4 s each on 4 vCPUs, summing to 79 s.", "Its runs, timed or not, include those on the perfect crystal, and the semilocal search for the defect's structures."]}}